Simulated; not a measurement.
{"material": "amorphous As₂₂Se₆₁Te₁₇", "nominal_atomic_percent": {"As": 22.0, "Se": 61.0, "Te": 17.0}, "how_its_cells_were_made": "A learned potential (a NEP) cooled 6 melts of about 100 atoms (starting temperature 1200 K) at 0.7 K/ps, under 0.3 GPa, and another, PET-MAD, annealed them. VASP, in r²SCAN+rVV10 without spin, then relaxed each glass's atoms and volume at 0 K. The melts were cooled under a load, which was chosen to bring six trial glasses near their measured densities. So fast a quench leaves more disorder than a real glass has, and the composition may really crystallise or unmix.", "cells": 6, "density": {"method": "The volume that VASP's r²SCAN+rVV10 gave after the learned potential's quench.", "known_error": "It was about 4% under the measured density in 32 chalcogenide glasses and films.", "g_per_cm3": 4.68}, "thermal_conductivity": {"method": "Calculated by the harmonic theory of Allen and Feldman, in r²SCAN+rVV10 without spin, by our plane-wave PAW DFT code. That relaxed each cell's atoms again at its volume, to 0.003 eV/Å, and found its force constants by perturbation theory, at 300 eV and Γ. They were interpolated to 4×4×4 wavevectors, with the long-ranged forces of the Born charges. Those forces are left out in cells 1, 2, 5 and 6, where the filled and empty levels at that k-point, which may be a defect's, lie within 0.5 eV, and the levels there are smeared by 0.05 eV. A mode's diffusivity sums its couplings to the others by the heat flux, and we gave that sum's delta function a Gaussian's standard deviation of 0.33 to 0.34 meV, which is four spacings of the lower half of the modes. The modes have Bose–Einstein statistics, and the structure is frozen at every temperature. Anharmonicity, the long free paths of sound waves, any electrons' heat and a film's interfaces are left out.", "known_error": "It usually reads low, and it failed its check on changes. For about 35 chalcogenide glasses and films at room temperature, it gave a median of about 0.75 of the measured value, and 0.6 to 1.15 for eight in ten. Most bulk selenides read about 0.7, as did Ge₂Sb₂Te₅, the best-measured film, while one laboratory's films and two Te-rich glasses mostly read high. It followed the changes among bulk Ge–Ga–Se glasses, but among like tellurides it did worse than assuming none. Other temperatures are unchecked, and many such glasses soften or crystallise below 600 K.", "numerical_tests": "In tests on about ten chalcogenide cells, another k-point moved the value at 300 K by up to 4%, and the recommended 500 eV by about 1% at most. Leaving out the Born charges' forces lowered it by 2 to 6%. VASP's force constants, with our own sum, gave 7% more in one cell. Twice the atoms moved GeSe₂'s by −1 ± 3%.", "cautions": ["Some of these results are doubtful; see the notes after them."], "at_300_k_w_per_m_k": 0.139, "its_standard_error_over_the_cells": 0.003, "by_cell_at_300_k_w_per_m_k": {"1": 0.145, "2": 0.136, "3": 0.135, "4": 0.142, "5": 0.131, "6": 0.147}, "thermal_diffusivity_at_300_k_mm2_per_s": 0.107, "by_temperature_w_per_m_k": {"100 K": 0.129, "150 K": 0.135, "200 K": 0.137, "250 K": 0.139, "300 K": 0.139, "400 K": 0.14, "500 K": 0.14, "600 K": 0.14}, "notes_on_the_results": {"cautions": ["In cell 3, some interpolated modes away from Γ are imaginary, and are left out."]}}, "minimum_thermal_conductivity": {"method": "Cahill and Pohl's formula, for comparison, with the speeds of sound from Voigt's averages of VASP's r²SCAN+rVV10 elastic constants. For those a learned potential proposed how the ions follow a strain.", "known_error": "It reads high. For about 35 chalcogenides, the value at 300 K was a median 1.3 times the measured one, and 1.1 to 2.1 for eight in ten. Such cells' Young's moduli average about 14% under the measured ones, so the speeds are probably a little low.", "longitudinal_and_transverse_speeds_km_per_s": [2.1, 1.11], "at_300_k_w_per_m_k": 0.24, "at_high_temperature_w_per_m_k": 0.25}, "thermodynamics": {"method": "Our harmonic sums over the same r²SCAN+rVV10 modes of our DFT code, at constant volume.", "known_error": "They weren't checked against measurements. They leave out anharmonicity, expansion, the glass transition and the configurational entropy.", "heat_capacity_j_per_g_k": {"100 K": 0.214, "150 K": 0.248, "200 K": 0.264, "250 K": 0.272, "300 K": 0.277, "400 K": 0.282, "500 K": 0.284, "600 K": 0.286}, "vibrational_entropy_at_300_k_j_per_k_and_mole_of_atoms": 44.5, "zero_point_energy_mev_per_atom": 23.5}, "vibrations": {"method": "Our sums over the same harmonic r²SCAN+rVV10 modes and Allen–Feldman diffusivities of our DFT code, with the cells pooled. A participation ratio is 1 where all atoms share a mode's energy equally.", "known_error": "They weren't checked against measurements. In four cells of various glasses, VASP's wavenumbers agreed within about 5 cm⁻¹ (root mean square). So small a cell describes the lowest band poorly, and overstates a localised mode's participation ratio.", "columns": ["per cent of the modes", "their mean diffusivity in mm²/s", "per cent of the conductivity at 300 K", "their mean participation ratio at Γ", "per cent of the infrared intensity at Γ, by the Born charges of cells 3 and 4"], "by_wavenumber_per_cm": {"0 to 20": [3.6, 0.413, 14.3, 0.44, 0.4], "20 to 40": [10.7, 0.259, 26.9, 0.48, 2.5], "40 to 60": [12.7, 0.182, 22.3, 0.47, 4.3], "60 to 80": [11.8, 0.131, 15.0, 0.43, 6.8], "80 to 100": [10.8, 0.097, 10.0, 0.39, 7.7], "100 to 120": [7.9, 0.059, 4.4, 0.29, 6.5], "120 to 140": [5.2, 0.031, 1.5, 0.19, 5.4], "140 to 160": [2.6, 0.012, 0.3, 0.07, 5.0], "160 to 180": [2.2, 0.019, 0.4, 0.06, 8.0], "180 to 200": [4.2, 0.015, 0.6, 0.08, 6.9], "200 to 220": [7.1, 0.02, 1.2, 0.12, 18.3], "220 to 240": [7.9, 0.021, 1.5, 0.15, 13.7], "240 to 260": [7.4, 0.019, 1.2, 0.13, 8.9], "260 to 280": [5.3, 0.01, 0.5, 0.09, 5.1], "280 to 300": [0.4, 0.002, 0.0, 0.03, 0.6], "300 to 320": [0.1, 0.0, 0.0, 0.02, 0.0]}}, "run_times": ["r²SCAN+rVV10 relaxation, perturbation theory and Allen–Feldman sums in our DFT code, 4 runs (100 atoms): 805 to 1,291 s each on 16 vCPUs (AMD EPYC).", "r²SCAN+rVV10 relaxation, perturbation theory with a field and Allen–Feldman sums in our DFT code, 2 runs (100 atoms): 1,272 to 1,584 s each on 16 vCPUs (AMD EPYC)."]}